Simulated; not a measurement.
{"formula": "C20H12Cl2N2Pd", "space_group": "P-1", "property": "relaxed structure and formation energy", "method": {"name": "r²SCAN+rVV10", "program": "dft", "known_error": "On molecular and organic crystals with hydrogen in our tests, none with a Hubbard U, it put 14 formation energies 0.1 eV per atom below their measured enthalpies, and made volumes 5% too small, on average. Its competing phases and elements may have used any of our builds. Put on one zero, their energies agreed within 0.13 meV per atom in nine of ten, but about one magnetic run in fifty ended in another state."}, "notes": ["The hull is built from a list of measured and predicted phases of these elements, in the same method. Most of those were relaxed by a learned potential and then loosely by DFT, which in a few left the potential's cell as it was.", "In our tests the cohesive energies of 22 transition metals missed by 0.4 eV per atom on average, and a compound carries its elements' errors in proportion.", "The formation energy leaves out zero-point energy, which matters with so much hydrogen.", "The cohesive energy is relative to free atoms, and not to free molecules.", "An organic compound can lie far above the hull and still keep, since its bonds change only over high barriers.", "The groups are judged by their atoms' distances, and leave out bonds to metals.", "A label such as N1 counts that element's sites, in the structure's order.", "The formation energy is relative to N₂ molecules, H₂ molecules, fcc Pd (ferromagnetic in r²SCAN+rVV10, unlike the real metal; the moments lower that metal by about 10 meV per Pd atom), graphite and Cl₂ molecules.", "Our list of phases has no other structure of this formula, so none was compared.", "In a crystal of molecules, the gap in r²SCAN+rVV10 was typically 35 to 45% narrower than by G₀W₀ in our tests."], "values": {"formation_energy_eV_per_atom": 0.069, "energy_above_hull_meV_per_atom": 333, "cohesive_energy_eV_per_atom": 5.31, "band_gap_eV": 2.14, "gap_is_direct": false, "least_direct_gap_eV": 2.18, "density_g_per_cm3": 1.8, "volume_Å3_per_atom": 11.4, "magnetic_order": "none", "covalent_groups_of_non_metals_per_formula_unit": {"C20H12N2": 1}, "dimensions_of_bonding": 0, "is_polar": false, "nearest_neighbours_Å": {"H–C": 1.08, "C–C": 1.21, "N–C": 1.34, "N–Pd": 2.0, "Pd–Cl": 2.33}, "neighbours": {"N1 and N2": "2 C at 1.34 to 1.36 Å (120° apart) and 1 Pd at 2.00 to 2.01 Å", "H1, H2, H3, H4, H5, H6, H7, H8, H9, H10, H11 and H12": "1 C at 1.08 to 1.09 Å", "Pd": "2 N at 2.00 and 2.01 Å (179° apart) and 2 Cl at 2.33 Å [PdN₂Cl₂ square]", "C1, C4, C6, C8, C9, C10, C11, C14, C15 and C18": "1 H at 1.08 Å and 2 C at 1.38 to 1.40 Å (C–C–C 119 to 120°)", "C2 and C13": "1 N at 1.36 Å and 2 C at 1.40 to 1.41 Å", "C3 and C5": "1 H at 1.09 Å, 1 N at 1.34 Å and 1 C at 1.38 to 1.39 Å (N–C–C 122°)", "C7, C12, C17 and C20": "2 C (1 at 1.21 and 1 at 1.40 to 1.41 Å) (174 to 177° apart)", "C16 and C19": "3 C at 1.40 to 1.42 Å", "Cl1 and Cl2": "1 Pd at 2.33 Å"}, "lowest_mixture_of_other_formulas": [{"formula": "C", "share_of_atoms": 0.513}, {"formula": "NH4Cl", "space_group": "P-43m", "share_of_atoms": 0.324, "formation_energy_eV_per_atom": -0.706, "structure_is_from": "the Materials Project"}, {"formula": "CH4", "space_group": "I-43m", "share_of_atoms": 0.135, "formation_energy_eV_per_atom": -0.258, "structure_is_from": "the Materials Project"}, {"formula": "Pd", "share_of_atoms": 0.027}], "energy_above_that_mixture_meV_per_atom": 333}, "structure": {"cell": {"a": 7.304, "b": 8.323, "c": 15.015, "alpha": 80.11, "beta": 88.21, "gamma": 69.8}, "sites": [["N", "2i", 0.0296, 0.1361, 0.1905], ["N", "2i", 0.2151, 0.2086, 0.8524], ["H", "2i", 0.0341, 0.5343, 0.6958], ["H", "2i", 0.0399, 0.2719, 0.9596], ["H", "2i", 0.0486, 0.1657, 0.5334], ["H", "2i", 0.1611, 0.4101, 0.5403], ["H", "2i", 0.185, 0.4904, 0.9916], ["H", "2i", 0.2071, 0.9552, 0.43], ["H", "2i", 0.2436, 0.0468, 0.1006], ["H", "2i", 0.257, 0.4776, 0.2206], ["H", "2i", 0.4103, 0.2535, 0.119], ["H", "2i", 0.4359, 0.4452, 0.447], ["H", "2i", 0.4255, 0.6461, 0.2261], ["H", "2i", 0.4565, 0.5321, 0.8986], ["Pd", "2i", 0.0918, 0.0371, 0.8303], ["C", "2i", 0.0316, 0.3744, 0.2591], ["C", "2i", 0.0491, 0.751, 0.7515], ["C", "2i", 0.1559, 0.2989, 0.9199], ["C", "2i", 0.1673, 0.1803, 0.4916], ["C", "2i", 0.1887, 0.1412, 0.1455], ["C", "2i", 0.1957, 0.3797, 0.2119], ["C", "2i", 0.2137, 0.7638, 0.7035], ["C", "2i", 0.2318, 0.3182, 0.496], ["C", "2i", 0.2385, 0.4174, 0.9375], ["C", "2i", 0.2576, 0.0611, 0.4358], ["C", "2i", 0.2779, 0.2597, 0.1552], ["C", "2i", 0.355, 0.7695, 0.6601], ["C", "2i", 0.3624, 0.2303, 0.8], ["C", "2i", 0.3869, 0.3369, 0.4451], ["C", "2i", 0.3909, 0.4398, 0.8852], ["C", "2i", 0.416, 0.0763, 0.3844], ["C", "2i", 0.4249, 0.1303, 0.7311], ["C", "2i", 0.4542, 0.3453, 0.8161], ["C", "2i", 0.4834, 0.2158, 0.3898], ["C", "2i", 0.497, 0.0401, 0.6749], ["Cl", "2i", 0.0765, 0.7741, 0.297], ["Cl", "2i", 0.2494, 0.8524, 0.961]], "relaxed_in": "r²SCAN+rVV10", "before_relaxation": {"source": "a measured one from the Crystallography Open Database", "space_group": "P-1", "cell": {"a": 7.43, "b": 8.41, "c": 15.1, "alpha": 80.27, "beta": 87.25, "gamma": 70.7}, "sites": [["N", "2i", 0.0255, 0.1382, 0.1911], ["N", "2i", 0.2169, 0.2056, 0.8518], ["H", "2i", 0.0258, 0.5475, 0.7006], ["H", "2i", 0.0525, 0.282, 0.9539], ["H", "2i", 0.0646, 0.1666, 0.5274], ["H", "2i", 0.1711, 0.3937, 0.5359], ["H", "2i", 0.1861, 0.4821, 0.9815], ["H", "2i", 0.2105, 0.9722, 0.4318], ["H", "2i", 0.2382, 0.064, 0.1063], ["H", "2i", 0.2502, 0.4616, 0.2191], ["H", "2i", 0.388, 0.2586, 0.125], ["H", "2i", 0.4305, 0.4279, 0.4499], ["H", "2i", 0.4405, 0.6467, 0.2191], ["H", "2i", 0.4471, 0.5168, 0.8957], ["Pd", "2i", 0.0957, 0.0339, 0.8298], ["C", "2i", 0.0301, 0.3731, 0.2599], ["C", "2i", 0.0512, 0.7493, 0.7514], ["C", "2i", 0.1552, 0.2981, 0.9177], ["C", "2i", 0.1696, 0.1795, 0.4921], ["C", "2i", 0.1849, 0.1432, 0.1462], ["C", "2i", 0.1937, 0.3779, 0.2127], ["C", "2i", 0.2172, 0.7619, 0.7029], ["C", "2i", 0.2333, 0.314, 0.4974], ["C", "2i", 0.2353, 0.4162, 0.9352], ["C", "2i", 0.257, 0.0633, 0.4358], ["C", "2i", 0.2737, 0.2596, 0.1563], ["C", "2i", 0.3554, 0.7687, 0.6602], ["C", "2i", 0.3653, 0.2273, 0.8004], ["C", "2i", 0.3882, 0.334, 0.4466], ["C", "2i", 0.3884, 0.4376, 0.8842], ["C", "2i", 0.4136, 0.0796, 0.3848], ["C", "2i", 0.4312, 0.1244, 0.7315], ["C", "2i", 0.4542, 0.3414, 0.8164], ["C", "2i", 0.4811, 0.2157, 0.3908], ["C", "2i", 0.4992, 0.0365, 0.6765], ["Cl", "2i", 0.0708, 0.7795, 0.2922], ["Cl", "2i", 0.2497, 0.8518, 0.9565]]}}, "measured": ["Measured at 173 K: a = 7.430 Å, b = 8.410 Å, c = 15.100 Å, α = 80.27°, β = 87.25° and γ = 70.70° (Inorganic Chemistry, 2001; COD 4319867). The relaxed volume is 3.9% smaller. In the measured cell, the relaxed fractional coordinates put every atom but H within 0.09 Å of its measured place, and every H within 0.19 Å. A measured place of H is often rough, above all where it was found with X-rays, which hardly see H and put it too near the atom that it is bonded to."], "notes_on_the_results": {"notes": ["DFT reaches this structure both by itself and after a learned potential has taken the relaxation's first steps. No distortion of lower symmetry was looked for, except any that an order of spins or orbitals brings, so the crystal may be unstable against one.", "The strongest bonds, judged by their lengths, form separate PdC₂₀N₂H₁₂Cl₂ groups, and the shortest contact between those is H–H at 2.17 Å. Between atoms other than H it is C–C at 3.24 Å.", "No moments survive from a start with parallel spins.", "The band gap is indirect, from the zone-boundary point k = (0, 0.5, 0) to the zone-boundary point k = (0, 0.5, 0.5). At their nearest, the two edges' k-points lie 0.21 Å⁻¹ apart. The least direct gap lies at the zone-boundary point k = (0, 0.5, 0.5). Here k is in the reciprocal axes of the conventional cell."]}, "run_times": {"relaxation_and_ground_state": ["The learned potential PET-MAD, first guess at the structure, which DFT may not use (74 atoms): 66 s on 4 vCPUs (AMD EPYC).", "r²SCAN+rVV10 single point, 2 runs (74 atoms, 12 k-points, spin-polarised): 11 to 44 s each on 16 vCPUs.", "r²SCAN+rVV10 relaxation, 5 runs (74 atoms): from 20 s (18 k-points, 2 steps) to 58 s (60 k-points, 2 steps) on 16 vCPUs (Intel Xeon), summing to 3.3 min.", "r²SCAN+rVV10 single point with band energies, 3 runs (74 atoms, 18 k-points): from 19 s (bands at 56 k-points) to 43 s (bands at 45 k-points) on 16 vCPUs, summing to 81 s.", "Together these used 93 vCPU-minutes."]}}